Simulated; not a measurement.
{"formula": "Zr4NiPd", "space_group": "P4/mcc", "property": "orbital make-up of the electronic states", "method": {"name": "r²SCAN, with Löwdin's projections of the states", "program": "our DFT code", "known_error": "In our tests on 61 crystals, our DFT code and VASP agreed within 0.05 eV on a centre and 1 point on a share nine times in ten, but another choice of orbitals often changes a share by 10 to 60% of itself, and typically moves a centre by 0.1 eV, or by 0.3 for an early metal's d and 0.7 for a metal's p."}, "notes": ["Our DFT code projects the states on free atoms' orbitals, made orthogonal by Löwdin's method, and our own script averages over energy, so counts and shares are approximate.", "A shell's centre is the mean energy of the middle 80% of its filled states, over all its element's atoms, and its marks are the means around their 10% and 90% points. Its count includes its share of the bonds, so a formally empty shell has one too.", "Energies are from the Fermi level, and states are counted down to −12 eV, or −17 for Zr 4d. A shell may have gaps between its marks, so its centre is a mean and needn't be a level. Weight in a distant band can pull a mark far out, and the centre too.", "Densities of states are of both spins, and are converged to about 5%, except beside narrow peaks and in dips. Those at the Fermi level are averaged over about 0.1 eV, so beside a steep edge they take in its tail.", "The rest of the states lies in shells that aren't named, such as most elements' outer s, or in no orbital, as between the atoms. Most metals' empty p shells aren't projected on, so their neighbours' counts and shares take in part of that weight."], "structure": {"cell": {"a": 6.572, "c": 5.35}, "sites": [["Zr", "8m", 0.1532, 0.3306, 0], ["Ni", "2a", 0, 0, 0.25], ["Pd", "2c", 0.5, 0.5, 0.25]], "relaxed_in": "r²SCAN", "starting_structure": "a calculated one from the Alexandria database"}, "values": {"filled_shells": {"Zr 4d": {"electrons_per_atom": 3.1, "centre_eV": -1.52, "lower_mark_eV": -3.9, "upper_mark_eV": -0.3}, "Ni 3d": {"electrons_per_atom": 8.8, "centre_eV": -2.42, "lower_mark_eV": -3.1, "upper_mark_eV": -1.3}, "Pd 4d": {"electrons_per_atom": 9.2, "centre_eV": -4.0, "lower_mark_eV": -5.0, "upper_mark_eV": -2.5}}, "states_at_the_fermi_level_per_eV_per_atom": 1.0, "mean_states_per_eV_per_atom_in_ranges_from_the_fermi_level": {"−1.5 to 0 eV": 1.05, "−0.3 to 0 eV": 1.12, "0 to 0.3 eV": 0.87, "0 to 1.5 eV": 1.0}, "shares_at_the_fermi_level_percent": {"Zr 4d": 72, "Ni 3d": 8, "Pd 4d": 2, "the rest": 18}, "states_at_the_fermi_level_per_eV_per_atom_of_its_element": {"Zr 4d": 1.09, "Ni 3d": 0.47, "Pd 4d": 0.14}}, "ground_state": {"method": "r²SCAN", "program": "our DFT code", "energy_above_hull_meV_per_atom": 5, "magnetic_order": "none"}, "notes_on_the_results": {"notes": ["Within 1.5 eV of the Fermi level the density of states, per eV and atom and averaged over about 0.1 eV, is highest (1.54) at −0.65 eV. Within 1.5 eV of the Fermi level it is lowest (0.54) at −1.40 eV."]}, "run_times": {"this_property": ["Our DFT code, r²SCAN single point with density of states (12 atoms, 252 k-points, 1,200-point k-mesh for the density of states): 23 s on 16 vCPUs (AMD EPYC)."]}}